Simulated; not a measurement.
{"formula": "RbLiThTe3", "space_group": "Cmcm", "property": "refractive index and optical absorption", "method": {"name": "r²SCAN+rVV10 by independent particles, moved to HSE06's gap, without excitons, local fields, phonons or spin–orbit coupling", "program": "dft", "known_error": "In our tests on 54 crystals with direct gaps over 1.2 eV, it missed the refractive index measured below the gap by 3% on average, while Abbe numbers were about a quarter too high, and absorption near the edge was often only half the measured."}, "notes": ["If p, d or f levels of Te form a band edge, spin–orbit coupling mixes them, which can brighten a weak or forbidden transition, though not one that parity forbids, and can shrink the spread between polarisations.", "The onsets share the error of HSE06's gap. In our tests on 150 semiconductors to which it gave 1 to 4 eV, HSE06 missed the measured gap by 0.3 eV on average, and was up to about 1 eV too narrow in ionic ones.", "Coordinates of k are in the reciprocal axes of the conventional cell.", "The remaining notes are on the crystal's structure and ground state.", "The gap in r²SCAN+rVV10 is typically 20 to 30% too narrow, by our tests.", "With spin–orbit coupling a gap in r²SCAN+rVV10 is usually too narrow, so it needn't be nearer the real one than the gap without."], "caution": "Some of these results are doubtful; see the notes after them.", "values": {"refractive_index_at_long_wavelengths": 2.53, "electronic_permittivity": 6.41, "refractive_index_at_589_nm": 2.86, "refractive_index_at_589_nm_by_polarisation": {"along a": 3.04, "along b": 2.65, "along c": 2.9}, "birefringence_at_long_wavelengths": 0.218, "birefringence_at_589_nm": 0.387, "abbe_number": null, "onset_of_direct_absorption_at_1_per_μm_eV": 2.49, "onset_above_band_gap_eV": 0.25, "onset_of_direct_absorption_at_10_per_μm_eV": 2.79, "direct_absorption_at_589_nm_per_μm": 0, "efficiency_of_an_ideal_solar_cell_0.5_μm_thick_by_direct_absorption_percent": 11.3}, "structure": {"cell": {"a": 4.582, "b": 15.536, "c": 11.92}, "sites": [["Rb", "4c", 0, 0.2553, 0.25], ["Li", "4c", 0, 0.5376, 0.25], ["Th", "4a", 0, 0, 0], ["Te", "4c", 0, 0.938, 0.25], ["Te", "8f", 0, 0.3681, 0.5541]], "relaxed_in": "r²SCAN+rVV10", "starting_structure": "a calculated one from the Open Quantum Materials Database"}, "ground_state": {"method": "r²SCAN+rVV10", "program": "dft", "energy_above_hull_meV_per_atom": 0, "magnetic_order": "none"}, "notes_on_the_results": {"notes": ["Every transition is moved up by 0.27 eV, which makes the least direct gap 2.34 eV, as in HSE06. The band gap in HSE06 is 2.24 eV, and without phonons nothing is absorbed between the two.", "The transition across r²SCAN+rVV10's least direct gap, at a point near k = (0, 1, 0.14), is forbidden or nearly so: its Kane energy 2|p|²/m is under 0.01 eV. The first transition at that point whose mean Kane energy is 1 eV or more lies 0.16 eV higher.", "Some polarisation reaches 1 per μm at 2.47 eV, and at 2.72 eV all of them do, a spread of 0.25 eV. By axis, it is first reached at 2.47 eV along a, 2.59 eV along b and 2.72 eV along c.", "Up to 9 eV, the mean ε₂, smoothed by 0.1 eV, has peaks of 10 at 3.5 eV and 7.7 at 6.6 eV.", "The mean index rises by 0.5108 from 656 to 486 nm, for an Abbe number of 3.7, which doesn't count, since the crystal absorbs at or near those wavelengths.", "Sunlight (AM1.5G) offers 9.9 mA/cm² above the band gap of 2.24 eV, of which a film 500 nm thick on a mirror, with no reflection at its front, absorbs 6.4 by direct transitions. With only the radiative loss of a perfect absorber with that gap, a film's efficiency would be 11.3%.", "Spin–orbit coupling, which is left out, narrows the least direct gap by 0.20 eV, and may move the onsets by as much."]}, "run_times": {"this_property": ["HSE06 single point with band energies (12 atoms, 24 k-points, bands at 6 k-points): 49 s on 16 vCPUs (Intel Xeon).", "r²SCAN+rVV10 single point with independent-particle optics (12 atoms, 48 k-points, 24-point k-mesh for the optics, 169 bands, k·p interpolation between the k-points): 73 s on 4 vCPUs (AMD EPYC).", "r²SCAN+rVV10 single point with independent-particle optics (12 atoms, 48 k-points, 1 k-point for the optics, 49 empty bands): 26 s on 4 vCPUs (AMD EPYC).", "Together these used 20 vCPU-minutes."]}}